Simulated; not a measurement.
{"formula": "CaIr2", "space_group": "Fd-3m", "property": "Bader charges", "method": {"name": "r²SCAN, with Bader's analysis of the density", "program": "our DFT code", "known_error": "In our tests on over 100 crystals, our DFT code's and VASP's mean charges of an element differed by 0.01 e in the median, and by about 0.3 e at most, in perchlorates, where our DFT code's match a calculation with all the electrons."}, "notes": ["A Bader charge is not an oxidation state: in a salt it's usually smaller, and in an alloy it also counts how the atoms share the space.", "Our own script averages the atoms' charges, and gives any maximum of the density on a bond between two like atoms of a non-metal or metalloid to those atoms.", "Electrons between the atoms, as in an electride, count as an atom's unless the density has a maximum there.", "The values leave out spin–orbit coupling.", "The remaining notes are on the crystal's structure and ground state.", "A real form can lie above another if it is made at high pressure or temperature. DFT can also misrank two forms, as r²SCAN puts rutile above anatase, and hcp Co above bcc."], "caution": "The crystal's structure or ground state is in some doubt; see the notes after the results.", "structure": {"origin_choice": 2, "cell": {"a": 7.53}, "sites": [["Ca", "8a", 0.125, 0.125, 0.125], ["Ir", "16d", 0.5, 0.5, 0.5]], "relaxed_in": "r²SCAN", "starting_structure": "a calculated one from the Materials Project"}, "values": {"mean_charges_e": {"Ca": 1.38, "Ir": -0.69}, "mean_basin_volumes_Å3": {"Ca": 12.1, "Ir": 20.6}}, "ground_state": {"method": "r²SCAN", "program": "our DFT code", "energy_above_hull_meV_per_atom": 21, "magnetic_order": "ferromagnetic"}, "notes_on_the_results": {"notes": ["The remaining notes are on the crystal's structure and ground state.", "The crystal lies 21 meV per atom above another structure of this formula, one built by analogy with a form of MgIr₂, in space group P6_3/mmc.", "DFT often gives a metal weak moments that the real one lacks, so this one's may not be real.", "Spin–orbit coupling takes the ground state's density of states at the Fermi level from 0.61 to 0.90 per eV per atom. So large a change may come from a sharp peak, and is then unreliable.", "Spin–orbit coupling takes the ground state's largest spin moment from 0.22 to 0.10 μB."]}, "run_times": {"this_property": ["Our DFT code, r²SCAN single point with Bader charges (6 atoms, 1,024 k-points, spin-polarised): 15 s on 4 vCPUs (AMD EPYC)."]}}